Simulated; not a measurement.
{"series": "On surfaces of AlF₃, Al(CH₃)₃ hands one CH₃ to a metal atom that has 1 already, and leaves with one of the surface's halogen atoms", "what_changes": "the face or the site", "about": "These values are gathered from the members' own records, and the series may have further members that aren't given here. A pair of members is compared in the methods that have both. The methods disagree on it if two put it in opposite orders, each by more than any stated margin, and it's otherwise too close to tell if one is within that margin. Signs are counted likewise. A percentage is null where the mean size is within the margin. Agreement between methods doesn't show that they're right.", "quantities": [{"quantity": "the adsorption energy, in eV", "methods_and_checks": ["A model of a step in thermal atomic layer etching. Materials and reagents are varied systematically, so this pair needn't be a known or workable etch. A star marks what is bound to the surface. Each gas is the one written molecule, though some would condense or form dimers, as those of Al and Ga do strongly. Plane-wave PAW DFT on slabs in the DFT code, with no zero-point terms. A learned potential proposed the structures, r²SCAN+rVV10 converged them, and any other method is a single point on those. This sort missed our check against the temperatures at which chlorosilanes begin to exchange Cl for F on fluoride powders, which tests only an order. Over 14 cases, the path's highest point over the free reagent in r²SCAN+rVV10 put 16 of 22 like pairs (73%) in the measured order, where the mark was 75% and chance gives 50%. No other reagent or sort of surface was tested. Si(CH₃)₄, which doesn't react, lay above SiCl₄ on 5 of the 5 fluorides that have both values, where the mark was 5 of 6. No single step's measured barrier was found. RPBE has no dispersion term, so can put a state that dispersion binds, as it does a large adsorbed molecule, far too high. The methods' agreement is therefore also counted without it. A search with twice the effort and another seed led DFT to a highest saddle or a product over 0.1 eV lower in 8 of 28 repeated cases (by up to 1.19 eV), and to another sort of outcome in 3. On bare oxides alone, it found a lower one in 4 of 7. "], "members": [{"member": "α-AlF₃(01-12) at its fivefold site", "note": "F* + Al(CH₃)₃ → CH₃* + AlF(CH₃)₂. The gas is bound as an adduct, by its Al to the surface's F. Its starting surface may be metastable. Its own record lists a doubt.", "r²SCAN+rVV10": -2.15, "HSE06-D3(BJ)": -2.04, "rev-vdW-DF2": -1.83, "RPBE": -0.82, "ωB97M-V": -2.07}, {"member": "α-AlF₃(01-12) at its sixfold site", "note": "F* + Al(CH₃)₃ → CH₃* + AlF(CH₃)₂. The gas is bound as an adduct, by its Al to the surface's F. Once the gas had left, the ligand moved to another atom.", "r²SCAN+rVV10": -1.88, "HSE06-D3(BJ)": -1.77, "rev-vdW-DF2": -1.56, "RPBE": -0.53, "ωB97M-V": -1.81}, {"member": "α-AlF₃(01-12) with one added AlF₃ unit", "note": "F* + Al(CH₃)₃ → CH₃* + AlF(CH₃)₂. The gas is bound as an adduct, by its Al to the surface's F. Its own record lists a doubt.", "r²SCAN+rVV10": -1.94, "HSE06-D3(BJ)": -1.82, "rev-vdW-DF2": -1.6, "RPBE": -0.54, "ωB97M-V": -1.86}], "agreement": {"margin": 0.03, "all methods but RPBE": {"on_each_member's_sign": {"agree": 3, "disagree": 0}, "on_each_pair's_order": {"agree": 3, "disagree": 0}}, "all methods": {"on_each_member's_sign": {"agree": 3, "disagree": 0}, "on_each_pair's_order": {"agree": 2, "disagree": 0, "too_close_to_tell": 1}}, "HSE06-D3(BJ) against r²SCAN+rVV10": {"on_each_member's_sign": {"agree": 3, "disagree": 0}, "on_each_pair's_order": {"agree": 3, "disagree": 0}, "mean_difference": 0.113, "mean_absolute_difference_as_percent_of_the_mean_size": 5.7, "mean_absolute_difference_in_changes_between_members_as_percent_of_their_mean_size": 3.7}, "rev-vdW-DF2 against r²SCAN+rVV10": {"on_each_member's_sign": {"agree": 3, "disagree": 0}, "on_each_pair's_order": {"agree": 3, "disagree": 0}, "mean_difference": 0.327, "mean_absolute_difference_as_percent_of_the_mean_size": 16.4, "mean_absolute_difference_in_changes_between_members_as_percent_of_their_mean_size": 7.4}, "ωB97M-V against r²SCAN+rVV10": {"on_each_member's_sign": {"agree": 3, "disagree": 0}, "on_each_pair's_order": {"agree": 3, "disagree": 0}, "mean_difference": 0.0767, "mean_absolute_difference_as_percent_of_the_mean_size": 3.9, "mean_absolute_difference_in_changes_between_members_as_percent_of_their_mean_size": 3.7}, "RPBE against r²SCAN+rVV10": {"on_each_member's_sign": {"agree": 3, "disagree": 0}, "on_each_pair's_order": {"agree": 2, "disagree": 0, "too_close_to_tell": 1}, "mean_difference": 1.36, "mean_absolute_difference_as_percent_of_the_mean_size": 68.3, "mean_absolute_difference_in_changes_between_members_as_percent_of_their_mean_size": 25.9}}}, {"quantity": "the reaction energy, in eV", "methods_and_checks": ["A model of a step in thermal atomic layer etching. Materials and reagents are varied systematically, so this pair needn't be a known or workable etch. A star marks what is bound to the surface. Each gas is the one written molecule, though some would condense or form dimers, as those of Al and Ga do strongly. Plane-wave PAW DFT on slabs in the DFT code, with no zero-point terms. A learned potential proposed the structures, r²SCAN+rVV10 converged them, and any other method is a single point on those. This sort missed our check against the temperatures at which chlorosilanes begin to exchange Cl for F on fluoride powders, which tests only an order. Over 14 cases, the path's highest point over the free reagent in r²SCAN+rVV10 put 16 of 22 like pairs (73%) in the measured order, where the mark was 75% and chance gives 50%. No other reagent or sort of surface was tested. Si(CH₃)₄, which doesn't react, lay above SiCl₄ on 5 of the 5 fluorides that have both values, where the mark was 5 of 6. No single step's measured barrier was found. RPBE has no dispersion term, so can put a state that dispersion binds, as it does a large adsorbed molecule, far too high. The methods' agreement is therefore also counted without it. A search with twice the effort and another seed led DFT to a highest saddle or a product over 0.1 eV lower in 8 of 28 repeated cases (by up to 1.19 eV), and to another sort of outcome in 3. On bare oxides alone, it found a lower one in 4 of 7. "], "members": [{"member": "α-AlF₃(01-12) at its fivefold site", "note": "F* + Al(CH₃)₃ → CH₃* + AlF(CH₃)₂. Its starting surface may be metastable. Other bonds changed too, so its value isn't this step's."}, {"member": "α-AlF₃(01-12) at its sixfold site", "note": "F* + Al(CH₃)₃ → CH₃* + AlF(CH₃)₂. Once the gas had left, the ligand moved to another atom. A first search with the ligand held on the reacting atom put it 0.3 eV higher in r²SCAN+rVV10.", "r²SCAN+rVV10": 0.76, "HSE06-D3(BJ)": 0.76, "rev-vdW-DF2": 0.67, "RPBE": 0.85, "ωB97M-V": 0.71}, {"member": "α-AlF₃(01-12) with one added AlF₃ unit", "note": "F* + Al(CH₃)₃ → CH₃* + AlF(CH₃)₂. Its own record lists a doubt.", "r²SCAN+rVV10": 0.34, "HSE06-D3(BJ)": 0.21, "rev-vdW-DF2": 0.11, "RPBE": -0.06, "ωB97M-V": 0.26}], "agreement": {"margin": 0.03, "all methods but RPBE": {"on_each_member's_sign": {"agree": 2, "disagree": 0}, "on_each_pair's_order": {"agree": 1, "disagree": 0}}, "all methods": {"on_each_member's_sign": {"agree": 1, "disagree": 1}, "on_each_pair's_order": {"agree": 1, "disagree": 0}}, "HSE06-D3(BJ) against r²SCAN+rVV10": {"on_each_member's_sign": {"agree": 2, "disagree": 0}, "on_each_pair's_order": {"agree": 1, "disagree": 0}, "mean_difference": -0.065, "mean_absolute_difference_as_percent_of_the_mean_size": 11.8, "mean_absolute_difference_in_changes_between_members_as_percent_of_their_mean_size": 31.0}, "rev-vdW-DF2 against r²SCAN+rVV10": {"on_each_member's_sign": {"agree": 2, "disagree": 0}, "on_each_pair's_order": {"agree": 1, "disagree": 0}, "mean_difference": -0.16, "mean_absolute_difference_as_percent_of_the_mean_size": 29.1, "mean_absolute_difference_in_changes_between_members_as_percent_of_their_mean_size": 33.3}, "ωB97M-V against r²SCAN+rVV10": {"on_each_member's_sign": {"agree": 2, "disagree": 0}, "on_each_pair's_order": {"agree": 1, "disagree": 0}, "mean_difference": -0.065, "mean_absolute_difference_as_percent_of_the_mean_size": 11.8, "mean_absolute_difference_in_changes_between_members_as_percent_of_their_mean_size": 7.1}, "RPBE against r²SCAN+rVV10": {"on_each_member's_sign": {"agree": 1, "disagree": 1}, "on_each_pair's_order": {"agree": 1, "disagree": 0}, "mean_difference": -0.155, "mean_absolute_difference_as_percent_of_the_mean_size": 44.5, "mean_absolute_difference_in_changes_between_members_as_percent_of_their_mean_size": 116.7}}}]}